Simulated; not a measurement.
{"formula": "Rb2CoVS4", "space_group": "Fddd", "property": "band gap", "method": {"name": "HSE06, without phonons or spin–orbit coupling", "program": "dft", "known_error": "In our tests on 44 magnetic insulators of 3d metals, HSE06 missed the measured gap, mostly an edge of absorption, by 0.7 eV on average, and was usually too wide."}, "notes": ["Whether the gap is direct is judged in the zone of the magnetic cell, which is twice as large as the crystal's primitive cell and folds its bands.", "HSE06 can open a false gap in a magnetic chalcogenide, pnictide or intermetallic compound of V, Cr, Fe, Co or Ni that is really a metal, or make a real gap far too wide: in one of our tests three times the measured one.", "The remaining notes are on the crystal's structure and ground state.", "r²SCAN's large moments can open a gap in a chalcogenide or pnictide of Fe, Co or Ni that is really a metal, as FeSe is, though a real gap may also be over twice as wide.", "r²SCAN+rVV10 can choose the wrong magnetic order, or give one to a crystal that really has none."], "caution": "The crystal's structure or ground state is in some doubt; see the notes after the results.", "structure": {"origin_choice": 2, "cell": {"a": 5.403, "b": 13.149, "c": 23.336}, "sites": [["Rb", "16g", 0.125, 0.125, 0.4476], ["Co", "8a", 0.125, 0.125, 0.125], ["V", "8b", 0.125, 0.125, 0.625], ["S", "32h", 0.1165, 0.2804, 0.9276]], "relaxed_in": "r²SCAN+rVV10", "starting_structure": "a calculated one from the Alexandria database"}, "values": {"band_gap_eV": 1.73, "gap_type": "direct", "least_direct_gap_eV": 1.73}, "ground_state": {"method": "r²SCAN+rVV10", "program": "dft", "energy_above_hull_meV_per_atom": 0, "band_gap_eV": 0.77, "magnetic_order": "antiferromagnetic", "kind_of_order_is_decided_in_this_method": false}, "notes_on_the_results": {"notes": ["The remaining notes are on the crystal's structure and ground state.", "The magnetic order is undecided, since the lowest states are too close to rank with confidence.", "The gap depends on the order: in r²SCAN+rVV10 and on the same k-points, another state, with a net moment of 2.0 μB per formula unit, has a gap that is 0.09 eV narrower.", "In its magnetic order, a distortion strains the crystal by up to 0.7% and shifts atoms by up to 0.04 Å, which is averaged out in the structure that is given."]}, "run_times": {"this_property": ["HSE06 single point with band energies (32 atoms, 12 k-points, bands at 7 k-points, spin-polarised): 98 s on 32 vCPUs (Intel Xeon)."]}}